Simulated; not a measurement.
{"material": "amorphous SiO₂/largely crystalline HfO₂ with an oxide layer of 50% Ga and 50% Y", "family": "dipole layers between amorphous silica and largely crystalline hafnia", "design": {"dopant": "Ga", "codopant": "Y", "share": 50}, "added_cations_1e14_per_cm2": {"Ga": 3.63, "Y": 3.63}, "method": "Learned potentials made this structure. NEP89 quenched the two films, and PET-MAD relaxed them, and then, with every mass set to 25 u, melted the middle of the stack at 5000 K, held it at 3200 K for 4.5 ps, cooled it to 1400 K in 9 ps and then to 100 K, and relaxed it. r²SCAN at 500 eV (PAW, Γ point, dipole correction) then relaxed it for up to 12 steps, towards 0.12 eV/Å. Atoms tagged 0 stayed where the potentials put them, and those tagged 2 moved as one body. The undoped stacks' and crystalline oxides' values were calculated beforehand in the DFT code, with the same PAW files. A threshold shift is the vacuum step of a blank, which is the same stack with a layer of HfO₂, less this stack's.", "check_against_measurements": "This method missed its check: for six elements, differences between mean shifts were 0.32 V off, where 0.25 was allowed and predicting no change gives 0.44. That supports a large change's direction, and not its size. The other quantities are unchecked. No measured shift was compared for Ga. Measured with Y alone, in other stacks: −0.14 V for 0.1 nm of its oxide, and −0.22 V for 0.7 nm (Zheng et al., IEEE Transactions on Electron Devices, 2022).", "limits": "There is no silicon channel, gate metal or fixed charge, and the layer was put at the interface by hand. The potentials have no explicit long-range electrostatics. PET-MAD's energies favour large dipoles more than r²SCAN's do, so it probably exaggerates differences between layers. The slab's free faces can set its gap. The melt's height is fixed by an assumed volume for each oxide, which the added thickness mostly repeats.", "note": "This is one small glass. Its step scatters from glass to glass by 0.6 to 1.2 V, depending on the layer, so only the mean of many is a prediction. A state's shares are as the DFT code divides it among the atoms, and another division would give other shares.", "zero_of_the_shifts": "The blank only adds HfO₂ to HfO₂, which should shift nothing, yet its vacuum step lies 0.26 ± 0.05 V from that of the stack with no layer, for an unknown cause. So the zero of these shifts is unsure by about that much, and those from the blank were mostly more negative than the measured ones. This layer's mean shift is negative from the blank and positive from the stack with no layer, so the calculation doesn't show which way it moves a threshold.", "threshold_shift_of_all_cells_V": {"mean": -0.249, "standard_error": 0.071, "cells": 126, "mean_from_the_stack_with_no_layer": 0.009}, "r2SCAN": {"vacuum_step_hafnia_less_silica_eV": -0.495, "slab_gap_eV": 3.891, "highest_filled_state_shares": {"Si": 0.0, "O": 0.95, "Hf": 0.05, "Ga": 0.0, "Y": 0.0}, "lowest_empty_state_shares": {"Si": 0.08, "O": 0.63, "Hf": 0.06, "Ga": 0.05, "Y": 0.18}, "threshold_shift_V": -1.437, "largest_force_left_eV_per_angstrom": 0.119, "dopants": {"Ga": {"effective_coordination_number": 4.35, "oxygen_bond_angstrom": 1.893, "share_of_its_oxygens_on_Si": 0.38, "share_of_its_oxygens_on_Hf": 0.69}, "Y": {"effective_coordination_number": 4.26, "oxygen_bond_angstrom": 2.187, "share_of_its_oxygens_on_Si": 0.2, "share_of_its_oxygens_on_Hf": 0.8}}, "Si_O_Si_bridges": 44, "oxygens_on_one_Si": 9, "O_O_bonds": 0}, "structure_from_the_learned_potentials": {"cell_angstrom": [10.5, 10.5, 29.0], "elements": "Si O O O O Si Si O O O Si O Si O O Si Si O Si Si O O O O O O O Si O O Si O O O O O O O Si O Si Si O O Si O Si O O O O Si O O O O Si O O O Si O O Si O O Si O O Si Si Si O Hf Hf O O O O O O O O Hf O Hf O O O O O Hf O Hf O Hf O O O O O Hf Hf O O Hf Hf O O O O O Hf Hf O O O O Hf Hf O O O O Hf Hf O O O O Hf Hf O O Hf Hf O Hf Hf O O O Hf O Ga O Y O O O O O O Ga O O Y O Y Ga Y Ga O O", "tags": "00000101101101110010101010110010110000110110010101101101111000011010010022122212111111222121212112212111221211122211112212211211122222211221221111111111111111111111", "positions_angstrom": [[2.89, 8.423, 5.917], [7.888, 6.806, 6.265], [8.286, 2.009, 7.244], [9.665, 8.575, 5.769], [4.387, 8.602, 5.342], [9.034, 1.946, 12.475], [6.776, 9.222, 8.799], [4.12, 3.342, 9.971], [0.609, 4.874, 13.452], [8.072, 8.752, 7.935], [10.097, 0.785, 15.178], [10.424, 5.203, 10.743], [1.938, 3.24, 6.984], [7.278, 0.001, 9.652], [8.206, 5.905, 13.086], [8.998, 5.63, 10.089], [1.843, 8.073, 8.458], [3.144, 2.26, 6.504], [8.27, 7.324, 12.271], [1.388, 6.0, 6.459], [6.123, 2.063, 10.695], [4.971, 0.527, 5.752], [2.06, 9.018, 12.566], [1.742, 9.541, 5.56], [7.836, 4.703, 10.789], [8.966, 5.626, 8.454], [8.686, 7.126, 10.712], [7.512, 4.561, 12.394], [0.643, 9.047, 7.917], [0.4, 2.81, 6.68], [0.295, 1.186, 10.3], [2.182, 4.626, 6.221], [4.204, 7.81, 11.706], [8.294, 3.277, 12.998], [7.006, 9.18, 5.507], [5.868, 2.868, 6.196], [1.496, 6.551, 7.99], [10.315, 5.756, 6.161], [2.573, 7.909, 11.542], [6.112, 8.179, 9.851], [8.16, 8.385, 6.34], [6.74, 0.621, 11.048], [7.88, 0.822, 12.158], [10.125, 0.452, 6.289], [8.85, 5.644, 6.83], [1.18, 1.029, 15.736], [0.329, 9.528, 6.379], [2.195, 8.253, 9.998], [4.987, 1.571, 8.256], [0.052, 10.281, 11.034], [1.955, 6.472, 11.867], [9.874, 1.693, 7.261], [1.882, 1.649, 10.343], [5.612, 10.09, 11.615], [2.157, 7.042, 5.482], [6.698, 7.82, 12.377], [5.612, 8.482, 11.355], [2.136, 3.98, 11.404], [9.356, 8.277, 13.0], [5.635, 9.435, 7.672], [4.702, 1.822, 6.663], [6.578, 3.609, 8.558], [3.113, 8.473, 7.534], [1.047, 5.132, 11.94], [9.894, 2.281, 11.141], [1.97, 3.516, 8.569], [2.504, 3.127, 10.045], [10.328, 1.296, 8.746], [8.047, 4.34, 6.366], [5.47, 2.687, 9.348], [7.188, 3.207, 7.088], [5.518, 9.542, 6.058], [3.515, 2.187, 21.831], [0.014, 0.716, 23.224], [1.663, 7.725, 18.146], [7.01, 2.186, 21.835], [5.26, 4.674, 23.6], [5.266, 7.115, 23.651], [5.322, 8.759, 19.81], [5.266, 9.923, 23.597], [10.482, 6.585, 18.962], [4.031, 3.849, 17.921], [7.09, 0.954, 17.458], [3.427, 10.223, 19.443], [5.178, 0.807, 19.148], [10.498, 4.621, 19.41], [0.012, 4.714, 21.643], [0.009, 7.438, 21.838], [0.02, 9.965, 21.639], [6.994, 8.876, 17.766], [1.767, 9.92, 23.594], [5.175, 2.232, 17.292], [3.512, 4.715, 21.645], [3.642, 4.7, 19.637], [0.012, 2.189, 21.837], [6.849, 4.637, 19.514], [8.64, 0.961, 19.454], [3.513, 7.435, 21.841], [8.76, 4.674, 23.599], [8.731, 10.31, 15.579], [7.017, 7.434, 21.832], [8.718, 2.382, 17.787], [8.945, 7.736, 18.22], [1.937, 8.61, 19.988], [1.767, 1.862, 23.647], [3.515, 0.716, 23.222], [6.666, 9.954, 16.004], [8.759, 7.118, 23.658], [9.522, 7.219, 16.264], [10.013, 1.274, 13.563], [8.743, 3.724, 19.944], [3.519, 9.96, 21.64], [7.013, 5.968, 23.228], [8.761, 3.304, 22.126], [2.808, 6.114, 18.539], [7.524, 6.405, 18.679], [6.884, 3.455, 17.872], [9.751, 4.281, 17.579], [7.012, 0.718, 23.226], [8.762, 8.554, 22.123], [1.843, 0.735, 19.886], [1.76, 4.67, 23.599], [8.767, 9.927, 23.591], [5.289, 3.456, 20.099], [3.424, 5.274, 16.54], [1.762, 8.551, 22.123], [3.794, 5.77, 14.549], [0.059, 9.172, 18.048], [9.396, 2.124, 15.937], [5.26, 1.867, 23.653], [5.262, 3.306, 22.126], [5.266, 8.552, 22.124], [1.756, 7.113, 23.653], [7.013, 9.964, 21.642], [0.008, 5.966, 23.229], [6.933, 10.288, 19.378], [1.748, 3.812, 19.934], [1.764, 3.304, 22.123], [3.51, 5.966, 23.23], [5.26, 5.96, 19.683], [8.761, 1.867, 23.653], [7.014, 4.712, 21.644], [0.013, 0.054, 19.551], [3.072, 9.138, 17.691], [9.238, 8.537, 14.99], [1.785, 3.898, 16.395], [5.589, 7.087, 14.77], [4.903, 8.972, 15.307], [5.185, 0.876, 15.764], [0.18, 1.838, 18.332], [1.761, 6.612, 16.34], [7.378, 8.288, 14.996], [5.966, 4.568, 12.805], [0.326, 9.577, 12.698], [0.275, 9.644, 14.568], [4.598, 3.465, 15.596], [0.18, 5.225, 15.671], [8.681, 8.876, 19.924], [4.118, 3.944, 13.636], [5.722, 7.35, 18.525], [3.197, 10.289, 15.84], [1.576, 2.214, 17.15], [3.207, 1.326, 17.492], [5.083, 6.59, 16.903]]}, "structure_after_r2SCAN": {"cell_angstrom": [10.5, 10.5, 29.0], "elements": "Si O O O O Si Si O O O Si O Si O O Si Si O Si Si O O O O O O O Si O O Si O O O O O O O Si O Si Si O O Si O Si O O O O Si O O O O Si O O O Si O O Si O O Si O O Si Si Si O Hf Hf O O O O O O O O Hf O Hf O O O O O Hf O Hf O Hf O O O O O Hf Hf O O Hf Hf O O O O O Hf Hf O O O O Hf Hf O O O O Hf Hf O O O O Hf Hf O O Hf Hf O Hf Hf O O O Hf O Ga O Y O O O O O O Ga O O Y O Y Ga Y Ga O O", "tags": "00000101101101110010101010110010110000110110010101101101111000011010010022122212111111222121212112212111221211122211112212211211122222211221221111111111111111111111", "positions_angstrom": [[2.89, 8.423, 5.917], [7.888, 6.806, 6.265], [8.286, 2.009, 7.244], [9.665, 8.575, 5.769], [4.387, 8.602, 5.342], [9.039, 1.99, 12.397], [6.776, 9.222, 8.799], [4.142, 3.365, 9.953], [0.556, 4.832, 13.299], [8.072, 8.752, 7.935], [10.118, 0.881, 15.011], [10.52, 5.232, 10.601], [1.938, 3.24, 6.984], [7.278, -0.001, 9.647], [8.336, 5.948, 13.02], [9.055, 5.651, 10.059], [1.843, 8.073, 8.458], [3.144, 2.26, 6.504], [8.341, 7.365, 12.2], [1.388, 6.0, 6.459], [6.109, 2.054, 10.69], [4.971, 0.527, 5.752], [2.144, 9.125, 12.517], [1.742, 9.541, 5.56], [7.932, 4.699, 10.753], [8.966, 5.626, 8.454], [8.748, 7.15, 10.643], [7.592, 4.621, 12.352], [0.643, 9.047, 7.917], [0.4, 2.81, 6.68], [0.306, 1.221, 10.282], [2.182, 4.626, 6.221], [4.23, 7.79, 11.684], [8.293, 3.298, 12.963], [7.006, 9.18, 5.507], [5.868, 2.868, 6.196], [1.496, 6.551, 7.99], [10.315, 5.756, 6.161], [2.602, 7.957, 11.535], [6.092, 8.161, 9.803], [8.16, 8.385, 6.34], [6.742, 0.62, 11.041], [7.889, 0.845, 12.131], [10.125, 0.452, 6.289], [8.85, 5.644, 6.83], [1.182, 1.167, 15.533], [0.329, 9.528, 6.379], [2.221, 8.276, 9.984], [4.987, 1.571, 8.256], [0.089, 10.3, 10.966], [1.918, 6.554, 11.865], [9.874, 1.693, 7.261], [1.891, 1.696, 10.374], [5.618, 10.076, 11.59], [2.157, 7.042, 5.482], [6.754, 7.798, 12.262], [5.627, 8.469, 11.312], [2.216, 4.074, 11.351], [9.422, 8.353, 12.864], [5.635, 9.435, 7.672], [4.702, 1.822, 6.663], [6.578, 3.609, 8.558], [3.113, 8.473, 7.534], [1.065, 5.183, 11.851], [9.863, 2.328, 11.045], [1.97, 3.516, 8.569], [2.527, 3.151, 10.032], [10.328, 1.296, 8.746], [8.047, 4.34, 6.366], [5.481, 2.685, 9.344], [7.188, 3.207, 7.088], [5.518, 9.542, 6.058], [3.47, 2.322, 21.454], [-0.031, 0.852, 22.847], [1.608, 7.86, 17.77], [6.965, 2.322, 21.459], [5.214, 4.809, 23.224], [5.22, 7.251, 23.275], [5.262, 8.887, 19.463], [5.221, 10.059, 23.22], [10.446, 6.689, 18.631], [4.026, 4.001, 17.559], [7.029, 1.089, 17.116], [3.386, 10.347, 19.077], [5.144, 0.93, 18.823], [10.453, 4.728, 19.064], [-0.034, 4.85, 21.267], [-0.036, 7.573, 21.462], [-0.025, 10.101, 21.263], [6.939, 9.006, 17.444], [1.722, 10.056, 23.218], [5.131, 2.359, 16.944], [3.467, 4.851, 21.269], [3.596, 4.841, 19.267], [-0.033, 2.325, 21.461], [6.8, 4.762, 19.15], [8.59, 1.075, 19.107], [3.468, 7.571, 21.464], [8.715, 4.81, 23.223], [8.729, 10.424, 15.329], [6.972, 7.569, 21.456], [8.646, 2.504, 17.482], [8.904, 7.839, 17.934], [1.874, 8.746, 19.612], [1.722, 1.998, 23.271], [3.47, 0.852, 22.846], [6.637, 10.089, 15.682], [8.714, 7.254, 23.282], [9.479, 7.289, 16.016], [10.103, 1.293, 13.376], [8.686, 3.832, 19.584], [3.474, 10.096, 21.264], [6.968, 6.103, 22.851], [8.716, 3.44, 21.749], [2.77, 6.27, 18.183], [7.465, 6.53, 18.346], [6.836, 3.602, 17.489], [9.633, 4.418, 17.26], [6.967, 0.854, 22.85], [8.717, 8.689, 21.747], [1.808, 0.865, 19.498], [1.715, 4.806, 23.223], [8.722, 10.062, 23.215], [5.243, 3.591, 19.722], [3.348, 5.4, 16.195], [1.717, 8.687, 21.747], [3.778, 5.91, 14.232], [-0.009, 9.304, 17.682], [9.379, 2.239, 15.658], [5.215, 2.003, 23.277], [5.217, 3.442, 21.749], [5.221, 8.688, 21.748], [1.711, 7.248, 23.277], [6.968, 10.099, 21.266], [-0.037, 6.102, 22.852], [6.883, 10.417, 19.042], [1.712, 3.937, 19.556], [1.718, 3.44, 21.747], [3.465, 6.101, 22.854], [5.212, 6.094, 19.353], [8.716, 2.002, 23.276], [6.969, 4.847, 21.268], [-0.025, 0.177, 19.201], [3.026, 9.257, 17.32], [9.233, 8.654, 14.822], [1.717, 4.049, 16.2], [5.577, 7.191, 14.518], [4.889, 9.093, 14.981], [5.149, 1.005, 15.408], [0.123, 2.011, 18.052], [1.7, 6.735, 15.983], [7.374, 8.4, 14.739], [6.044, 4.728, 12.677], [0.387, 9.657, 12.635], [0.336, 9.707, 14.484], [4.456, 3.545, 15.235], [0.074, 5.324, 15.437], [8.652, 9.003, 19.587], [4.118, 4.105, 13.289], [5.673, 7.473, 18.2], [3.179, 10.403, 15.487], [1.578, 2.355, 16.936], [3.207, 1.451, 17.184], [5.041, 6.697, 16.588]]}, "run_times": ["melt and quench of 2 cells with the learned potential PET-MAD, 64 runs (164 atoms): 1,965 to 5,488 s each on 4 vCPUs (AMD EPYC, Intel Xeon).", "r²SCAN relaxation, 127 runs (164 atoms): 103 to 983 s each on 16 vCPUs (AMD EPYC, Intel Xeon).", "HSE06 single point, 4 runs (164 atoms): 441 to 606 s each on 16 vCPUs (AMD EPYC)."]}